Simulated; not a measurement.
{"formula": "Ge3As2Te6", "space_group": "R-3m", "property": "refractive index and optical absorption", "method": {"name": "r²SCAN with spin–orbit coupling, by independent particles, with the shift that would give HSE06's gap without the coupling, and without excitons, local fields or phonons", "program": "dft"}, "notes": ["Optical spectrum by independent particles, in the DFT code with r²SCAN and spin–orbit coupling, on the structure that r²SCAN+rVV10 relaxed, without excitons, local fields or phonons. Each transition is smeared by 0.1 eV, which limits how well an onset is placed.", "The remaining notes are on the crystal's structure and ground state.", "The ground state's two gaps alone don't show whether spin–orbit coupling has inverted the bands.", "With spin–orbit coupling a gap in r²SCAN+rVV10 is usually too narrow, unless the bands are inverted, so it needn't be nearer the real one than the gap without."], "caution": "Some of these results are doubtful; see the notes after them.", "values": {"refractive_index_at_589_nm": null, "onset_of_direct_absorption_at_1_per_μm_eV": null}, "structure": {"cell": {"a": 4.131, "c": 60.533}, "sites": [["Ge", "3a", 0, 0, 0], ["Ge", "6c", 0, 0, 0.2755], ["As", "6c", 0, 0, 0.4498], ["Te", "6c", 0, 0, 0.0859], ["Te", "6c", 0, 0, 0.1916], ["Te", "6c", 0, 0, 0.362]], "relaxed_in": "r²SCAN+rVV10", "starting_structure": "a calculated one from the Materials Project"}, "ground_state": {"method": "r²SCAN+rVV10", "program": "dft", "energy_above_hull_meV_per_atom": 33, "magnetic_order": "none"}, "notes_on_the_results": {"notes": ["Since the unshifted direct gap with the coupling is so narrow, none of the figures in these notes is given as a value.", "Every transition is moved up by 0.23 eV, which without the coupling would make the least direct gap 0.51 eV, as in HSE06. The coupling narrows r²SCAN's least direct gap by 0.20 eV, to 0.08 eV, which the shift makes 0.31 eV. It narrows r²SCAN's band gap by 0.14 eV, and the same change turns the 0.40 eV in HSE06 into 0.27 eV.", "Averaged over polarisations, absorption reaches 1 per μm (10⁴ cm⁻¹) at 0.31 eV, which is 0.04 eV above the band gap of 0.27 eV, and 10 per μm at 0.69 eV. At 589 nm (2.10 eV) it is 141 per μm.", "Some polarisation reaches 1 per μm at 0.31 eV, and at 0.60 eV all of them do, a spread of 0.29 eV. By axis, it is first reached at 0.31 eV across c and 0.60 eV along c.", "Up to 7 eV, the mean ε₂ has a peak of 110 at 1.3 eV.", "With the ions held, the mean permittivity is 73.52 in the static limit, for a long-wave index of 8.57 and a birefringence of 1.503. At 589 nm the mean refractive index is 3.74 (3.68 across c and 3.87 along c), with a birefringence of 0.190. That photon's energy lies above the direct gap, so the index there is the real part of a complex one, and can change fast with the wavelength. The mean index doesn't rise from 656 nm to 486, where it is 4.97 and 2.71, so it has no Abbe number.", "Sunlight (AM1.5G) offers 69.0 mA/cm² above the band gap of 0.27 eV, of which a film 500 nm thick on a mirror, with no reflection at its front, absorbs 68.4. With only the radiative loss of a perfect absorber with that gap, the film's efficiency would be 3.7%.", "Without the coupling, by the same functional and shift, absorption would reach 1 per μm at 0.51 eV, which is 0.11 eV above its band gap of 0.40 eV; the spread between polarisations would be 0.16 eV; at 589 nm the absorption would be 140 per μm and the index 4.13; the film's efficiency would be 9.5%.", "Local fields would lower the index and the absorption most for light polarised perpendicular to its layers. The shift exceeds the unshifted direct gap with the coupling, so the strength of the absorption near the edge is uncertain. With the coupling the unshifted direct gap is under 0.15 eV. In this sum one k-point at so narrow a gap stands for its whole cell of the mesh, or is missed, so the absorption near the edge and the permittivity can be out several times over.", "The remaining notes are on the crystal's structure and ground state.", "In r²SCAN+rVV10, a gap as narrow as this crystal's is often half the real one, or less."], "on_the_method": {"known_error": "Our tests don't cover a spectrum that fails its checks."}}, "run_times": {"this_property": ["r²SCAN single point, 2 runs (11 atoms): 6 s (49 k-points) and 14 s (169 k-points) on 4 vCPUs (AMD EPYC).", "r²SCAN single point with band energies, 4 runs (11 atoms, 100 k-points): from 15 s (bands at 15 k-points) to 29 s (bands at 49 k-points) on 4 vCPUs (AMD EPYC), summing to 75 s.", "r²SCAN single point with band energies (11 atoms, 100 k-points, bands at 58 k-points): 8 s on 16 vCPUs (AMD EPYC).", "HSE06 single point with band energies, 2 runs (11 atoms, 49 k-points): 64 s (bands at 3 k-points) and 2.0 min (bands at 8 k-points) on 16 vCPUs (AMD EPYC).", "r²SCAN+SOC single point with band energies (11 atoms, 49 k-points, with a search for the band edges): 5.2 min on 16 vCPUs (AMD EPYC).", "r²SCAN+SOC ground state and band symmetries (11 atoms, 6×6×6 k-mesh): 2.0 min on 16 vCPUs (AMD EPYC).", "r²SCAN+SOC single point with independent-particle optics (11 atoms, 121 k-points, 968-point k-mesh for the optics, 108 empty bands): 9.8 min on 16 vCPUs (AMD EPYC).", "r²SCAN single point with independent-particle optics (11 atoms, 121 k-points, 968-point k-mesh for the optics, 54 empty bands): 76 s on 16 vCPUs (Intel Xeon).", "r²SCAN single point with independent-particle optics (11 atoms, 169 k-points, 54 empty bands): 15 min on 4 vCPUs (AMD EPYC).", "Together these used 6.8 vCPU-hours."]}}